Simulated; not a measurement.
{"formula": "YAg4", "space_group": "I4/m", "property": "orbital make-up of the electronic states", "method": {"name": "r²SCAN, with Löwdin's projections of the states", "program": "our DFT code", "known_error": "In our tests on 61 crystals, our DFT code and VASP agreed within 0.05 eV on a centre and 1 point on a share nine times in ten, but another choice of orbitals often changes a share by 10 to 60% of itself, and typically moves a centre by 0.1 eV, or by 0.3 for an early metal's d and 0.7 for a metal's p."}, "notes": ["Our DFT code projects the states on free atoms' orbitals, made orthogonal by Löwdin's method, and our own script averages over energy, so counts and shares are approximate.", "A shell's centre is the mean energy of the middle 80% of its filled states, over all its element's atoms, and its marks are the means around their 10% and 90% points. Its count includes its share of the bonds, so a formally empty shell has one too.", "Energies are from the Fermi level, and states are counted down to −12 eV, or −17 for Y 4d. A shell may have gaps between its marks, so its centre is a mean and needn't be a level. Weight in a distant band can pull a mark far out, and the centre too.", "Densities of states are of both spins, and are converged to about 5%, except beside narrow peaks and in dips. Those at the Fermi level are averaged over about 0.1 eV, so beside a steep edge they take in its tail.", "The d shell of Y is wide enough to take in part of the neighbours' states, so its weight in the filled states and at the Fermi level can be too high."], "caution": "Some of these results are doubtful; see the notes after them.", "values": {"filled_shells": {"Y 4d": {"electrons_per_atom": 2.3, "centre_eV": -2.41, "lower_mark_eV": -5.9, "upper_mark_eV": -0.3}, "Ag 4d": {"electrons_per_atom": 9.8, "centre_eV": -5.03, "lower_mark_eV": -6.1, "upper_mark_eV": -4.0}}, "states_at_the_fermi_level_per_eV_per_atom": 0.36, "mean_states_per_eV_per_atom_in_ranges_from_the_fermi_level": {"−1.5 to 0 eV": 0.35, "−0.3 to 0 eV": 0.41, "0 to 0.3 eV": 0.27, "0 to 1.5 eV": 0.38}, "shares_at_the_fermi_level_percent": {"Y 4d": 49, "Ag 4d": 7, "the rest": 43}, "states_at_the_fermi_level_per_eV_per_atom_of_its_element": {"Y 4d": 0.88, "Ag 4d": 0.032}}, "structure": {"cell": {"a": 6.712, "c": 4.28}, "sites": [["Y", "2a", 0, 0, 0], ["Ag", "8h", 0.1952, 0.4093, 0]], "relaxed_in": "r²SCAN", "starting_structure": "a calculated one from the Open Quantum Materials Database"}, "ground_state": {"method": "r²SCAN", "program": "our DFT code", "energy_above_hull_meV_per_atom": 15, "magnetic_order": "none"}, "notes_on_the_results": {"notes": ["Within 1.5 eV of the Fermi level the density of states, per eV and atom and averaged over about 0.1 eV, is highest (0.72) at +1.40 eV. Within 1.5 eV of the Fermi level it is lowest (0.18) at +0.60 eV.", "The rest of the states lies in shells that aren't named, such as most elements' outer s, or in no orbital, as between the atoms. At the Fermi level it is so large that the named shells are a poor description. Most metals' empty p shells aren't projected on, so their neighbours' counts and shares take in part of that weight."]}, "run_times": {"this_property": ["Our DFT code, r²SCAN single point with density of states (5 atoms, 10×10×10 k-mesh, 18×18×18 k-mesh for the density of states): 21 s on 16 vCPUs (AMD EPYC)."]}}